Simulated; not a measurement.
{"formula": "RbLiO", "space_group": "Pnma", "property": "surface energy and band edges", "of": {"face": "(1 0 2)", "termination": "Li, with Rb at 0.14 Å beneath it as cut"}, "method": {"name": "r²SCAN on a slab, with HSE06 for the band edges that are marked so", "program": "dft", "known_error": "In our tests on ten faces, ionisation energies were on average 0.4 eV off in HSE06 and 0.8 in r²SCAN, and up to 1.1 and 1.7 too low (MgO), and seven faces' affinities 0.3 and 0.4 eV off on average, and up to 0.9 and 1.2; the surface energy is untested."}, "notes": ["The band edges are the crystal's own, and leave out the face's states in the gap.", "The cut breaks 10.9 Rb–O (2.88 to 3.24 Å) and 3.6 Li–O (1.94 Å) bonds per nm², for the two new faces together.", "The slab is bare and stoichiometric. A learned potential (PET-OMat) chose its cut and starting positions, from which r²SCAN relaxed it, with its middle held. A reconstruction may have been missed.", "The remaining notes are on the crystal's structure and ground state.", "The gap in r²SCAN is typically 20 to 30% too narrow, by our tests."], "caution": "Some of these results are doubtful; see the notes after them.", "structure": {"cell": {"a": 6.525, "b": 3.494, "c": 8.88}, "sites": [["Rb", "4c", 0.0027, 0.25, 0.1789], ["Li", "4c", 0.3977, 0.25, 0.0023], ["O", "4c", 0.187, 0.25, 0.5478]], "relaxed_in": "r²SCAN", "starting_structure": "a measured one from the Crystallography Open Database", "slab": {"atoms": 60, "thickness_A": 18.4, "surface_cell": {"a": 3.49, "b": 15.78, "gamma": 90.0}}}, "values": {"surface_energy_J_per_m2": 0.44, "ionisation_energy_eV": 2.87, "electron_affinity_eV": -0.14, "ionisation_energy_hse06_eV": 3.49, "electron_affinity_hse06_eV": -0.35, "gap_at_face_eV": 1.29, "filled_surface_states_above_valence_top_eV": 0.34, "empty_surface_states_below_conduction_bottom_eV": 1.37, "tensile_surface_stress_averaged_over_directions_N_per_m": 0.4, "outer_atoms_move_out_from_slab_middle_A": {"Li": -0.07}}, "ground_state": {"method": "r²SCAN", "program": "dft", "energy_above_hull_meV_per_atom": 0, "magnetic_order": "none"}, "notes_on_the_results": {"notes": ["The lowest of the face's empty states lies only 1.23 eV under the vacuum level, and so may reach well outside the face."]}, "run_times": {"this_property": ["The learned potential PET-OMat, first guess at the structure, which DFT may not use (12 atoms): 9 s on 4 vCPUs (Intel Xeon).", "The learned potential PET-OMat, screening and relaxations of candidate slabs, 3 runs (at most 128 atoms): from 62 s (1 face) to 5.3 min (14 faces) on 16 vCPUs, summing to 7.5 min.", "r²SCAN relaxation in a fixed cell (24 atoms, 15 k-points, cell with vacuum, 5 steps): 38 s on 4 vCPUs (Intel Xeon 6975P-C).", "r²SCAN relaxation in a fixed cell, 5 runs (cell with vacuum): from 10 s (24 atoms, 10 k-points, 5 steps) to 43 s (60 atoms, 10 k-points, 8 steps) on 16 vCPUs (Intel Xeon), summing to 2.1 min.", "r²SCAN single point, 8 runs: from 8 s (12 atoms, 72 k-points) to 39 s (24 atoms, 24 k-points, cell with vacuum) on 4 vCPUs (Intel Xeon), summing to 2.5 min.", "r²SCAN single point, 4 runs (cell with vacuum): from 13 s (36 atoms, 12 k-points) to 23 s (60 atoms, 12 k-points) on 16 vCPUs (Intel Xeon), summing to 73 s.", "r²SCAN single point with band energies, 3 runs (cell with vacuum): from 27 s (36 atoms, 12 k-points, bands at 23 k-points) to 52 s (60 atoms, 12 k-points, bands at 23 k-points) on 16 vCPUs (Intel Xeon), summing to 2.1 min.", "r²SCAN single point with band energies, 2 runs (12 atoms, bands at 1 k-point): 8 s (32 k-points) and 8 s (54 k-points) on 4 vCPUs (Intel Xeon).", "HSE06 single point with band energies (12 atoms, 32 k-points, bands at 2 k-points): 12 s on 16 vCPUs (AMD EPYC).", "HSE06 single point, 3 runs (cell with vacuum): from 19 s (24 atoms, 8 k-points) to 67 s (36 atoms, 4 k-points) on 16 vCPUs, summing to 2.0 min.", "Together these used 4.3 vCPU-hours.", "These runs were for 3 cuts of its faces together."]}}